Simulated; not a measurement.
{"formula": "BaCa2Zr2O7", "space_group": "Imm2", "property": "lattice thermal conductivity", "of": {"temperature_K": 600}, "method": {"name": "the phonons' Boltzmann equation with three-phonon, four-phonon and isotope scattering, and wave-like tunnelling between branches, on forces from r²SCAN", "program": "The DFT code, phono3py 4.13 and FourPhonon 1.3, with our own scripts for the force constants", "known_error": "In our tests near 300 K, some in PBEsol, crystals that were too anharmonic for this method or had imaginary modes came out at 0.3 to 4 times the measured value."}, "notes": ["The crystal is taken as perfectly ordered, and any mixing of its elements on one kind of site, as in a solid solution, would usually lower the conductivity, and greatly if their masses differ widely.", "An element's sites are numbered in the order in which the structure lists them.", "Wavevectors q are in the reciprocal axes of the conventional cell.", "The remaining notes are on the crystal's structure and ground state.", "The gap in r²SCAN is typically 20 to 30% too narrow, by our tests."], "caution": "Some of these results are doubtful; see the notes after them.", "values": {"conductivity_W_per_m_K": null}, "structure": {"cell": {"a": 4.332, "b": 18.405, "c": 4.399}, "sites": [["Ba", "2a", 0, 0, 0], ["Ca", "4d", 0, 0.252, 0.4727], ["Zr", "4d", 0, 0.3898, 0.9941], ["O", "2b", 0, 0.5, 0.9494], ["O", "4d", 0, 0.1137, 0.472], ["O", "4d", 0, 0.2766, 0.9712], ["O", "4d", 0, 0.3867, 0.4623]], "relaxed_in": "r²SCAN", "starting_structure": "a calculated one from the Alexandria database"}, "ground_state": {"method": "r²SCAN", "program": "dft", "energy_above_hull_meV_per_atom": 105, "magnetic_order": "none"}, "notes_on_the_results": {"notes": ["The conductivity isn't settled, since at 600 K the calculated widths of its phonons are on average 22.6% of their frequencies, counting none as over 100%, and we trust this perturbation theory only up to 8%. The fitted force constants give no imaginary phonon.", "The solution itself came to 1.36 W/(m K), as a mean over directions. That and the figures below may be far off, and count as no values. In our tests, crystals that were too anharmonic mostly came out at 0.4 to 0.9 times their measured conductivities, but CuI at 4 times. The force constants were fitted to the forces in 118 randomly displaced supercells, with Born charges found by perturbation theory with r²SCAN.", "By direction, the solution came to 1.72 W/(m K) along a, 1.00 along b and 1.36 along c.", "The heat capacity is 2.68 MJ/(m³ K). In displacements as large as classical thermal motion's, the cubic forces are 21% of the harmonic ones. The strongest bonds set that figure, which says little of a loosely held atom. Over all the modes, most of which carry little heat, the phonons' widths are on average 22.6% of their frequencies. Four-phonon collisions make 28% of the scattering of those that carry the heat.", "Half of the heat is carried by phonons below 224 cm⁻¹, and nine tenths below 509, in a spectrum that reaches 796 and whose widest gap runs from 679 to 748. Half is carried by free paths of over 0.50 nm, in modes that hold 8.6% of the heat capacity. Half is carried by phonons that are faster than 2.7 km/s, and half by those that live longer than 0.20 ps. These medians follow whichever modes still carry the heat, so more scattering can raise them.", "By frequency, in steps of 100 cm⁻¹ from zero, the shares of the heat are 32, 13, 23, 17, 4 and 9%, with 1% above 600. By branch, counted from the lowest at each wavevector, the first 6 carry 6, 17, 7, 1, 1 and 3%, and the other 30 together 65%.", "These are the 8 modes with the largest shares of the heat on this mesh of 726 wavevectors, each with its number of equivalent wavevectors, its frequency, speed and lifetime, and their joint share: branch 2 at q = (1/11, 0, 0), ×2, 28 cm⁻¹, 3.8 km/s, 12 ps, 4.5%; branch 2 at q = (0, 0, 1/11), ×2, 25 cm⁻¹, 3.5 km/s, 8.7 ps, 2.8%; branch 2 at q = (0, 1/3, 0), ×2, 22 cm⁻¹, 3.5 km/s, 7.8 ps, 2.0%; branch 2 at q = (1/11, 1/3, 0), ×4, 35 cm⁻¹, 3.5 km/s, 3.8 ps, 1.9%; branch 1 at q = (1/11, 0, 0), ×2, 24 cm⁻¹, 3.3 km/s, 4.8 ps, 1.4%; branch 3 at q = (0, 1/3, 0), ×2, 40 cm⁻¹, 6.3 km/s, 1.5 ps, 1.2%; branch 3 at q = (0, 0, 1/11), ×2, 42 cm⁻¹, 5.3 km/s, 1.5 ps, 1.1%; branch 2 at q = (1/11, 0, 1/11), ×4, 34 cm⁻¹, 3.0 km/s, 2.5 ps, 1.0%. The modes nearest Γ also stand for the longer waves that the mesh misses, so their shares, and those of the lowest frequencies, depend on the mesh. The four-phonon rates are sampled at random, so the lifetime and share of a mode that is scattered mostly that way can be far off.", "It would be 16% higher without four-phonon scattering, the same with one isotope of each element, and the same by relaxation times, which treat every collision as resisting the flow. Tunnelling between modes gives 64% of it, or 0.87 W/(m K), which is left out of the shares of the heat above. Our own correction for the longest sound waves, which phono3py's mesh samples poorly, gives 3% of the conductivity. In grains of 100 nm, whose walls scatter every phonon, it is 1.34 W/(m K), or 99% as much. That includes 0.87 W/(m K) of tunnelling, which was calculated again with the walls' scattering added to the modes' widths. Of the heat in those grains, tunnelling aside, half is carried below 232 cm⁻¹ and nine tenths below 517, and the lowest three branches carry 26%. With tunnelling, the conductivity within such a grain is 1.68 W/(m K) along a, 0.99 along b and 1.35 along c. Tunnelling isn't calculated again for the mean values without four-phonon scattering and with one isotope of each element, but is held at 0.87 W/(m K).", "By the fitted force constants, the lowest optical mode at Γ is 52 cm⁻¹, moving the atoms mostly along a, with 42% of its kinetic energy on O (16% on O1 and 13% on O2), 28% on Ba, 20% on Ca and 10% on Zr; and the lowest mode of the waves that double the cell, at q = (0, 1/2, 1/2), is 33 cm⁻¹, moving the atoms mostly along b, with 84% of its kinetic energy on Ba and 11% on Zr. Under 40 cm⁻¹ the fit can be off by tens of cm⁻¹, and can hide a weak instability. A mode can be low because its atoms are heavy, so these shares needn't show which atom is held most loosely.", "At 600 K its phonons are strongly damped. Heat then also shifts their frequencies, which is left out, and can change the value by a third or more.", "A separate calculation of its harmonic spectrum, by frozen waves, found no imaginary mode at its own wavevectors."]}, "run_times": {"this_property": ["Drawing of randomly displaced supercells: 2 s on 4 vCPUs (Intel Xeon).", "r²SCAN single point, 70 runs: from 14 s (36 atoms, 2×2×2 k-mesh) to 24 s (48 atoms, 2×2×2 k-mesh) on 4 vCPUs (Intel Xeon), summing to 22 min.", "r²SCAN single point, 52 runs (60 atoms): from 6 s (6 k-points) to 28 s (2×2×2 k-mesh) on 16 vCPUs, summing to 11 min.", "r²SCAN DFPT permittivity and Born charges with their ground state (12 atoms, 64 k-points, further k-points of its own for the field's response): 10 s on 16 vCPUs (AMD EPYC).", "phono3py and FourPhonon, phonon Boltzmann transport with three-phonon scattering and randomly sampled four-phonon processes, after a fit of force constants to given forces (12 atoms, 726 three-phonon q-points): 5.7 min on 16 vCPUs (Intel Xeon).", "Together these used 6.0 vCPU-hours."]}}